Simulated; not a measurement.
{"formula": "Sr9In4", "space_group": "I4/m", "property": "magnetic ground state among collinear orders", "method": {"name": "r²SCAN", "program": "dft", "known_error": "On metals with no moment on V to Ni or in an f shell in our tests, it told rightly whether a magnet has a net moment or is an antiferromagnet in 4 of 7, gave moments to 7 of 18 that have no magnetic order, and made weak magnets' moments several times too large. Its competing phases and elements may have used any of our builds. Put on one zero, their energies agreed within 0.13 meV per atom in nine of ten, but about one magnetic run in fifty ended in another state."}, "notes": ["The moments are spins alone, and a site's is that within a sphere whose radius is about 0.4 of its atom's shortest bond.", "A label such as Sr1 counts that element's sites, in the structure's order."], "caution": "Some of these results are doubtful; see the notes after them.", "values": {"magnetic_order": "antiferromagnetic", "kind_of_order_is_decided_in_this_method": true, "net_moment_μB_per_formula_unit": 0.0, "site_moments_μB": {"Sr1": [0.04, -0.04], "Sr2": [0.02, -0.02], "Sr3": [0.02, -0.02], "In": [0.04, -0.04]}, "list_of_orders": [{"order": "the ground state's order (spins opposed in none of the In–Sr1 pairs at 3.48 Å, all of the In–Sr2 pairs at 3.51 Å and none of the In–In pairs at 4.92 Å)", "energy_meV_per_magnetic_atom": -1.9}, {"order": "spins opposed in half of the In–Sr1 pairs at 3.48 Å and all of the In–In pairs at 4.92 Å", "energy_meV_per_magnetic_atom": -1.2}, {"order": "parallel spins", "energy_meV_per_magnetic_atom": 0}]}, "structure": {"cell": {"a": 13.512, "c": 5.722}, "sites": [["Sr", "2a", 0, 0, 0], ["Sr", "8h", 0.1125, 0.3793, 0], ["Sr", "8h", 0.313, 0.6087, 0], ["In", "8h", 0.095, 0.7608, 0]], "relaxed_in": "r²SCAN", "starting_structure": "a calculated one, made by putting other elements into a structure from the Materials Project or the Crystallography Open Database and relaxing it with the learned potential PET-OMat"}, "ground_state": {"method": "r²SCAN", "program": "dft", "energy_above_hull_meV_per_atom": 18}, "notes_on_the_results": {"notes": ["By their coarse meshes of k-points, the list's energies can be several meV off.", "Spins are parallel out to 3.48 Å, and opposed in all of the In–Sr2 pairs at 3.51 Å and in none at 4.21 Å. Each spin is spread over several atoms or lies between them. The spin density's absolute value adds up to 2.03 μB per formula unit, and the moments within atomic spheres, without their signs, to 0.32. The state that counts as parallel spins has a net moment of 0.95 μB per formula unit, though part of that state's own spin density is opposed, so that its absolute value adds up to 1.50. DFT often gives a metal weak moments that the real one lacks, so this one's may not be real.", "This is the lowest state found from 13 collinear starts. The list's distances and energies, per magnetic atom, are from rougher runs with fewer k-points, on the structure relaxed from parallel spins. With the two compared states relaxed and with the full k-points, this state lies 2.0 meV per magnetic atom below parallel spins. Most of the moment lies outside the spheres of the atoms that count as magnetic, so these energies aren't couplings between those atoms' spins. The list leaves out the starts that lost their opposed spins, or that were compared only on other k-points, and some higher states. The atoms that count as magnetic here are 5/9 of the Sr and all of the In."]}}